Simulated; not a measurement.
{"series": "A molecule parts over two of the surface's atoms (the proton's relay: none; the surface: hydroxylated monoclinic HfO₂(-111), with 2.3 terminal OH, 2.3 bridging OH and 2.3 H₂O per nm²; the atoms to which its halves are drawn: Hf and OH)", "what_changes": "the etchant", "about": "These values are gathered from the members' own records, and the series may have further members that aren't given here. A pair of members is compared in the methods that have both. The methods disagree on it if two put it in opposite orders, each by more than any stated margin, and it's otherwise too close to tell if one is within that margin. Signs are counted likewise. A percentage is null where the mean size is within the margin. Agreement between methods doesn't show that they're right.", "quantities": [{"quantity": "the largest rise on the whole way from the reactants to the products, any desorption included, in eV", "methods_and_checks": ["Plane-wave PAW DFT on slabs in the DFT code, with no zero-point terms. A learned potential proposed the structures, r²SCAN+rVV10 converged them, and any other method is a single point on those. This sort of step hasn't been checked against measurements. Where 17 saddles from the same search were set against experiments, mostly for small molecules on silicon and metals, r²SCAN+rVV10's energy from the gas was off by 0.38 eV on average (70% of their mean size), and too low in 16. RPBE has no dispersion term, so can put a state that dispersion binds, as it does a large adsorbed molecule, far too high. The methods' agreement is therefore also counted without it."], "members": [{"member": "HBr", "note": "No saddle was found.", "r²SCAN+rVV10": 1.17, "HSE06-D3(BJ)": 1.07, "rev-vdW-DF2": 1.0, "RPBE": 0.36, "ωB97M-V": 1.12}, {"member": "HCl", "note": "No saddle was found.", "r²SCAN+rVV10": 1.17, "HSE06-D3(BJ)": 1.06, "rev-vdW-DF2": 1.0, "RPBE": 0.36, "ωB97M-V": 1.12}, {"member": "HF", "note": "In r²SCAN+rVV10 its surface after the step lies 0.17 eV above the lowest product found, so a better way to the gas may need up to that much less.", "r²SCAN+rVV10": 1.18, "HSE06-D3(BJ)": 1.07, "rev-vdW-DF2": 1.01, "RPBE": 0.38, "ωB97M-V": 1.12}, {"member": "HI", "note": "No saddle was found.", "r²SCAN+rVV10": 1.18, "HSE06-D3(BJ)": 1.07, "rev-vdW-DF2": 1.01, "RPBE": 0.36, "ωB97M-V": 1.12}], "agreement": {"margin": 0.03, "all methods but RPBE": {"on_each_member's_sign": {"agree": 4, "disagree": 0}, "on_each_pair's_order": {"agree": 0, "disagree": 0, "too_close_to_tell": 6}}, "all methods": {"on_each_member's_sign": {"agree": 4, "disagree": 0}, "on_each_pair's_order": {"agree": 0, "disagree": 0, "too_close_to_tell": 6}}, "HSE06-D3(BJ) against r²SCAN+rVV10": {"on_each_member's_sign": {"agree": 4, "disagree": 0}, "on_each_pair's_order": {"agree": 0, "disagree": 0, "too_close_to_tell": 6}, "mean_difference": -0.107, "mean_absolute_difference_as_percent_of_the_mean_size": 9.1, "mean_absolute_difference_in_changes_between_members_as_percent_of_their_mean_size": null}, "rev-vdW-DF2 against r²SCAN+rVV10": {"on_each_member's_sign": {"agree": 4, "disagree": 0}, "on_each_pair's_order": {"agree": 0, "disagree": 0, "too_close_to_tell": 6}, "mean_difference": -0.17, "mean_absolute_difference_as_percent_of_the_mean_size": 14.5, "mean_absolute_difference_in_changes_between_members_as_percent_of_their_mean_size": null}, "ωB97M-V against r²SCAN+rVV10": {"on_each_member's_sign": {"agree": 4, "disagree": 0}, "on_each_pair's_order": {"agree": 0, "disagree": 0, "too_close_to_tell": 6}, "mean_difference": -0.055, "mean_absolute_difference_as_percent_of_the_mean_size": 4.7, "mean_absolute_difference_in_changes_between_members_as_percent_of_their_mean_size": null}, "RPBE against r²SCAN+rVV10": {"on_each_member's_sign": {"agree": 4, "disagree": 0}, "on_each_pair's_order": {"agree": 0, "disagree": 0, "too_close_to_tell": 6}, "mean_difference": -0.81, "mean_absolute_difference_as_percent_of_the_mean_size": 68.9, "mean_absolute_difference_in_changes_between_members_as_percent_of_their_mean_size": null}}}, {"quantity": "the reaction energy, in eV", "methods_and_checks": ["Plane-wave PAW DFT on slabs in the DFT code, with no zero-point terms. A learned potential proposed the structures, r²SCAN+rVV10 converged them, and any other method is a single point on those. This sort of step hasn't been checked against measurements. Where 17 saddles from the same search were set against experiments, mostly for small molecules on silicon and metals, r²SCAN+rVV10's energy from the gas was off by 0.38 eV on average (70% of their mean size), and too low in 16. RPBE has no dispersion term, so can put a state that dispersion binds, as it does a large adsorbed molecule, far too high. The methods' agreement is therefore also counted without it."], "members": [{"member": "HBr", "r²SCAN+rVV10": -0.52, "HSE06-D3(BJ)": -0.71, "rev-vdW-DF2": -0.45, "RPBE": -0.53, "ωB97M-V": -0.57}, {"member": "HCl", "r²SCAN+rVV10": -0.42, "HSE06-D3(BJ)": -0.55, "rev-vdW-DF2": -0.37, "RPBE": -0.47, "ωB97M-V": -0.45}, {"member": "HF", "note": "It's to the lowest product found. The path's own is -0.33 eV in r²SCAN+rVV10.", "r²SCAN+rVV10": -0.5, "HSE06-D3(BJ)": -0.45, "rev-vdW-DF2": -0.46, "RPBE": -0.57, "ωB97M-V": -0.48}, {"member": "HI", "r²SCAN+rVV10": -0.51, "HSE06-D3(BJ)": -0.79, "rev-vdW-DF2": -0.43, "RPBE": -0.48, "ωB97M-V": -0.57}], "agreement": {"margin": 0.03, "all methods but RPBE": {"on_each_member's_sign": {"agree": 4, "disagree": 0}, "on_each_pair's_order": {"agree": 2, "disagree": 1, "too_close_to_tell": 3}}, "all methods": {"on_each_member's_sign": {"agree": 4, "disagree": 0}, "on_each_pair's_order": {"agree": 1, "disagree": 4, "too_close_to_tell": 1}}, "HSE06-D3(BJ) against r²SCAN+rVV10": {"on_each_member's_sign": {"agree": 4, "disagree": 0}, "on_each_pair's_order": {"agree": 2, "disagree": 1, "too_close_to_tell": 3}, "mean_difference": -0.138, "mean_absolute_difference_as_percent_of_the_mean_size": 33.3, "mean_absolute_difference_in_changes_between_members_as_percent_of_their_mean_size": 338.7}, "rev-vdW-DF2 against r²SCAN+rVV10": {"on_each_member's_sign": {"agree": 4, "disagree": 0}, "on_each_pair's_order": {"agree": 3, "disagree": 0, "too_close_to_tell": 3}, "mean_difference": 0.06, "mean_absolute_difference_as_percent_of_the_mean_size": 12.3, "mean_absolute_difference_in_changes_between_members_as_percent_of_their_mean_size": 45.2}, "ωB97M-V against r²SCAN+rVV10": {"on_each_member's_sign": {"agree": 4, "disagree": 0}, "on_each_pair's_order": {"agree": 2, "disagree": 0, "too_close_to_tell": 4}, "mean_difference": -0.03, "mean_absolute_difference_as_percent_of_the_mean_size": 8.2, "mean_absolute_difference_in_changes_between_members_as_percent_of_their_mean_size": 83.9}, "RPBE against r²SCAN+rVV10": {"on_each_member's_sign": {"agree": 4, "disagree": 0}, "on_each_pair's_order": {"agree": 2, "disagree": 0, "too_close_to_tell": 4}, "mean_difference": -0.025, "mean_absolute_difference_as_percent_of_the_mean_size": 8.2, "mean_absolute_difference_in_changes_between_members_as_percent_of_their_mean_size": 109.7}}}]}